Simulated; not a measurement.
{"formula": "Ba2Ni2Cu", "space_group": "R-3m", "property": "electric field gradients and quadrupole couplings", "method": {"name": "r²SCAN+rVV10", "program": "our DFT code", "known_error": "In our tests on 74 crystals, 83 quadrupole couplings of various elements lay typically 10% from the measured ones, and within 25% four times in five, though small ones can be far off."}, "notes": ["The gradients are for atoms at rest. Vzz is the tensor's principal value of largest size. A coupling is the size of eQVzz/h, for the isotope's tabulated quadrupole moment Q (Stone, IAEA, INDC(NDS)-0833, 2021).", "The gradient at Ni is less sure than the known error says. In our repeats of gradients over 0.3 × 10²¹ V/m² that passed our other checks, our DFT code's and VASP's sizes differed by over a quarter at 17 of 48 sites of Ni and 12 of 44 of Ir, against 4% of all others."], "caution": "Some of these results are doubtful; see the notes after them.", "structure": {"cell": {"a": 4.189, "c": 27.378}, "sites": [["Ba", "6c", 0, 0, 0.4236], ["Ni", "6c", 0, 0, 0.3239], ["Cu", "3a", 0, 0, 0]], "relaxed_in": "r²SCAN+rVV10", "starting_structure": "a calculated one from the Alexandria database"}, "values": {"sites": {"Ba": {"Vzz_1e21_V_per_m2": -6.1, "asymmetry": 0.0, "isotope": "137Ba", "quadrupole_coupling_size_MHz": 34.8, "highest_NQR_line_MHz": 17.4}, "Ni": {"Vzz_1e21_V_per_m2": 6.77, "asymmetry": 0.0, "isotope": "61Ni", "quadrupole_coupling_size_MHz": 26.5, "highest_NQR_line_MHz": 13.3}, "Cu": {"Vzz_1e21_V_per_m2": 6.18, "asymmetry": 0.0, "Vzz_axis": "along c", "isotope": "63Cu", "quadrupole_coupling_size_MHz": 32.9, "highest_NQR_line_MHz": 16.4}}}, "ground_state": {"method": "r²SCAN+rVV10", "program": "our DFT code", "energy_above_hull_meV_per_atom": 3, "magnetic_order": "none"}, "notes_on_the_results": {"notes": ["By Löwdin's projections, Cu's d orbitals hold 9.72 electrons, and dxy + dx²−y² − (dxz + dyz)/2 − dz² is −0.05, with z along the axis of Vzz. These counts move charge from anions to cations, so they compare only between sites with like neighbours, and to about 0.03 electron. A positive imbalance makes Vzz more positive, but uneven p orbitals, which aren't counted, often outweigh it.", "At Ba and Ni, a coarser mesh of k-points may change the gradient by up to a quarter, or by 0.04 × 10²¹ V/m² where it is small.", "The remaining notes are on the crystal's structure and ground state.", "No moments are counted, by the atomic spheres and the net moment, but the run that gives the ground state's energy is spin-polarised, which the real crystal may not be. Its spin density's absolute value adds up to 0.13 μB per atom. Other results here may be for a state without spin."]}, "run_times": {"this_property": ["Our DFT code, r²SCAN+rVV10 single point with electric field gradients, 2 runs (10 atoms): 44 s (756 k-points) and 83 s (1,600 k-points) on 16 vCPUs (AMD EPYC).", "Our DFT code, r²SCAN+rVV10 single point (10 atoms, 392 k-points, spin-polarised): 1.8 min on 16 vCPUs (AMD EPYC).", "Together these used 63 vCPU-minutes."]}}